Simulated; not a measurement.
{"formula": "AlSb", "space_group": "P6_3mc", "property": "point defect", "of": {"defect": "Sb vacancy"}, "method": {"name": "r²SCAN+rVV10 supercell at one k-point, searched from several starting structures in PBEsol, corrected for its size, and set against HSE06's band edges", "program": "VASP 6.6.1, with our DFT code for the band edges and the permittivity, and pydefect 0.10.1 for the correction", "known_error": "Seven anion vacancies' levels were 0.6 eV from measured ones on average; formation energies were 0.5 eV off for Schottky and Frenkel pairs, nearly all in halides, and a like calculation of neutral oxygen vacancies was 0.8 eV off."}, "notes": ["Charges from +3 to −3 were calculated, in a supercell of 48 atoms whose images lie 11.2 Å apart. There, at one mean-value k-point, away from Γ, VASP relaxed 21 defect structures with PBEsol, and then, with r²SCAN+rVV10, the best at each charge that the defect held. A relaxation stops, often at its first step in the second functional, once it is predicted to gain under 4 meV more in the first or 8 meV in the second, and that gain is counted. One that runs out of steps may have up to 50 meV left. The size correction (after Kumagai and Oba) uses a static permittivity of 11.1 to 11.7 by axis.", "The remaining notes are on the crystal's structure and ground state.", "The gap in r²SCAN+rVV10 is typically 20 to 30% too narrow, by our tests.", "With spin–orbit coupling a gap in r²SCAN+rVV10 is usually too narrow, so it needn't be nearer the real one than the gap without."], "caution": "Some of these results are doubtful; see the notes after them.", "values": {"host_band_gap_eV": 1.64, "stable_charges": [1, -1, -3], "further_charges_may_be_stable": true, "transition_levels": [{"charges": "+1/-1", "above_valence_band_eV": 0.57, "below_conduction_band_eV": 1.07}, {"charges": "-1/-3", "above_valence_band_eV": 1.0, "below_conduction_band_eV": 0.64}], "formation_energy_with_fermi_level_at_valence_band_top_eV": {"+3": 3.37, "+2": 3.2, "+1": 2.88, "0": 3.47, "-1": 4.01, "-2": 5.06, "-3": 6.01}, "formation_energy_with_fermi_level_in_mid_gap_eV": 3.19, "growth_for_these_energies": {"favours_the_defect": "most", "chemical_potentials_from_elements_at_0_K_eV": {"Sb": -0.46}, "in_equilibrium_with": ["elemental Al"]}, "opposite_growth": {"chemical_potentials_from_elements_at_0_K_eV": {"Sb": 0.0}, "in_equilibrium_with": ["elemental Sb"], "adds_to_formation_energy_eV": 0.46}, "capture_of_a_carrier": {"charge_before": -3, "captures": "hole", "zero_phonon_line_eV": 0.95, "relaxation_energy_eV": 0.07, "mean_phonon_energy_meV": null, "huang_rhys_factor": null, "classical_barrier_to_nonradiative_capture_eV": null, "emission_peak_if_radiative_eV": 0.88, "emission_width_at_300_K_eV": 0.14}}, "structure": {"cell": {"a": 4.339, "c": 7.156}, "sites": [["Al", "2b", "1/3", "2/3", 0], ["Sb", "2b", "1/3", "2/3", 0.3736]], "relaxed_in": "r²SCAN+rVV10", "starting_structure": "a calculated one from the Materials Project"}, "ground_state": {"method": "r²SCAN+rVV10", "program": "our DFT code", "energy_above_hull_meV_per_atom": 7, "magnetic_order": "none"}, "notes_on_the_results": {"notes": ["Aligned by the mean electrostatic potential, HSE06's valence-band top lies 0.20 eV below r²SCAN+rVV10's, and its conduction-band bottom 0.05 eV above r²SCAN+rVV10's, whose gap is 1.39 eV with the supercell's settings. These values leave out spin–orbit coupling, which narrows the ground state's gap by 0.22 eV. Unless it is said below, a deep level stays put while those edges move, so its depth changes by that edge's shift.", "The level (+1/−1) takes more than one electron at once, but there the charge 0 lies 0.02 eV higher, so near that a negative U isn't shown. The level (−1/−3) takes more than one electron at once, but there the charge −2 lies 0.05 eV higher, so near that a negative U isn't shown.", "At a charge of +1, its 4 nearest Al (at first 2.67 Å away) move by up to 0.4 Å outwards and 0.6 Å inwards. At a charge of −1, its 4 nearest Al (at first 2.67 Å away) move by 0.4 to 0.7 Å inwards. At a charge of −3, one Al atom nearby moves 2.2 Å, into the empty site, and then has 3 Al at 2.59 to 2.62 Å.", "At a charge of +3 it or the atoms near it can rearrange, but the best such structure that was found misses being stable by 0.49 eV where it comes nearest: its 4 nearest Al (at first 2.67 Å away) move about 0.55 Å outwards.", "At a charge of −3 the defect can capture a hole from the valence-band top, which frees 0.95 eV. The atoms then move, by 3.8 amu^½ Å in mass-weighted distance, and give 0.07 eV to phonons, so the emission peaks at 0.88 eV. Of that relaxation, 0.02 eV is the correction for the cell's size, mostly for the ions' polarisation beyond it. The motion and its forces are only those within the cell. They relax too little within the cell for the phonons' energy to be told from noise, but by a classical estimate the band is 0.14 eV wide at half its height at 300 K. As it came, that energy is 27 meV, for a Huang–Rhys factor of 2.7, which is only for information. The two states' parabolas cross 2.6 eV up, which is the classical barrier to capture without light. Any error in HSE06's gap passes into these energies. This capture is at the level (−2/−3), 0.95 eV above the valence-band top and 0.69 eV below the conduction-band bottom. That isn't among the levels above, since the state at a charge of −2 misses being stable by 0.05 eV where it comes nearest. In that state, with one unpaired electron and 65% of the atoms' spin on three Al and four Sb, one Al atom nearby moves 1.7 Å towards the site, and then has 3 Al at 2.68 to 2.79 Å and 2 Sb at 3.17 to 3.24 Å. With so little relaxation the barrier can't be told from noise either. In our tests in GaN, this method's emission peaks were 0.15 to 0.9 eV too low.", "With the Fermi level at the conduction-band bottom, Al on Sb's site and a distant vacancy of Al together cost 0.6 eV less, so there this vacancy may turn into such a pair.", "The size correction reaches 1.9 eV, so the energy at a charge of −3 is less sure. At a charge of −3 it has in effect become Al on Sb's site beside a vacancy of Al. No barrier to that change was calculated, so a plain vacancy may persist, with other levels. Only the nearest neighbours are listed, so longer bonds may be left out.", "The remaining notes are on the crystal's structure and ground state.", "The crystal lies 7 meV per atom above another structure of this formula, a measured one (COD 9008832) in space group F-43m."]}, "run_times": {"this_property": ["Our DFT code, r²SCAN single point, 2 runs (4 atoms): 5 s (108 k-points) and 6 s (486 k-points) on 4 vCPUs (AMD EPYC).", "Our DFT code, r²SCAN single point with band energies, 3 runs (4 atoms): from 5 s (108 k-points, bands at 23 k-points) to 9 s (196 k-points, bands at 4 k-points) on 4 vCPUs, summing to 22 s.", "Our DFT code, HSE06 single point with band energies (4 atoms, 144 k-points, bands at 1 k-point): 10 s on 16 vCPUs (AMD EPYC).", "Our DFT code, r²SCAN DFPT Γ-point phonons, permittivity and Born charges with their ground state (4 atoms, 245 k-points, 600-point k-mesh for the density and further k-points of its own for the field's response): 1.9 min on 4 vCPUs (Intel Xeon).", "pydefect, finite-size charge corrections, 26 runs: 2 to 3 s each on 4 vCPUs, summing to 59 s.", "Its runs, timed or not, include those on the perfect crystal, and any on an element, but not those behind its hull of competing phases."]}}